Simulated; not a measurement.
{"formula": "PbBrF", "space_group": "P4/nmm", "property": "relaxed structure and ground state", "method": {"name": "BLYP", "program": "dft", "in_general": "The crystal is relaxed with density functional theory in a plane-wave PAW code, using BLYP, a GGA functional, with spin. DFT starts from a learned potential's guess (PET-MAD or PET-OMat) where that lies near the starting structure, and from the starting structure too where the guess goes far. A few collinear magnetic orders are tried wherever a moment survives, and the relaxation keeps the starting symmetry unless such an order lowers it. All this is at 0 K, for perfectly ordered crystals, without zero-point energy, spin–orbit coupling, a Hubbard U or long-range dispersion forces.", "caveats": ["Spin–orbit coupling, which is left out, may narrow this gap. In our tests on 186 insulators with lead, pooled over methods from PBE and r²SCAN to hybrids and G₀W₀, it took 0.3 eV off the gap in the median, and up to 1.4."]}, "structure": {"origin_choice": 2, "cell": {"a": 4.179, "c": 14.027}, "sites": [["Pb", "2c", 0.25, 0.25, 0.1097], ["Br", "2c", 0.25, 0.25, 0.7892], ["F", "2a", 0.75, 0.25, 0]], "relaxed_in": "BLYP", "starting_structure": "a measured one from the Crystallography Open Database", "before_relaxation": {"space_group": "P4/nmm", "origin_choice": 2, "cell": {"a": 4.18, "c": 7.59}, "sites": [["Pb", "2c", 0.25, 0.25, 0.195], ["Br", "2c", 0.25, 0.25, 0.65], ["F", "2a", 0.75, 0.25, 0]]}}, "values": {"volume_Å3_per_atom": 40.83, "density_g_per_cm3": 4.15, "formation_energy_eV_per_atom": -1.741, "band_gap_eV": 2.92, "least_direct_gap_eV": 3.21, "magnetic_order": "none"}, "measured": ["The calculation began from the structure of COD 9011785 (Bannister, Mineralogical Magazine and Journal of the Mineralogical Society, 1935, doi:10.1180/minmag.1935.024.149.01)."], "notes_on_the_results": {"notes": ["Relaxed PbBrF: space group P4/nmm, 6 atoms in the primitive cell, 40.83 Å³ per atom, 4.15 g/cm³", "Neighbours: Pb has 4 F at 2.59 Å and 4 Br at 3.28 Å [PbF₄Br₄ square antiprism]. Br has 4 Pb at 3.28 Å. F has 4 Pb at 2.59 Å.", "The strongest bonds, judged by their lengths, form layers.", "DFT ends in this structure from a learned potential's guess, which lay near the starting structure.", "Formation energy: −1.741 eV per atom, from fcc Pb (space group Fm-3m), solid Br₂ (space group Cmce) and F₂ molecules.", "Magnetism: no moments survive from a start with parallel spins.", "Band gap (BLYP): 2.92 eV, indirect, from a point near k = (0.17, 0.17, 0.42) to Γ. The least direct gap is 3.21 eV, at a point near k = (0.02, 0.02, 0.42). Spin–orbit coupling, which is left out, may narrow this gap. In our tests on 186 insulators with lead, pooled over methods from PBE and r²SCAN to hybrids and G₀W₀, it took 0.3 eV off the gap in the median, and up to 1.4. Here k is in the reciprocal axes of the conventional cell."]}, "run_times": {"this_calculation": ["BLYP single point (6 atoms, 64 k-points, spin-polarised): 5 s on 4 vCPUs (AMD EPYC).", "BLYP relaxation, unconverged (6 atoms, 64 k-points, 30 steps): 34 s on 4 vCPUs (AMD EPYC).", "BLYP relaxation, 2 runs (6 atoms, 2 steps): 6 s (36 k-points) and 8 s (243 k-points, cell with vacuum) on 4 vCPUs (AMD EPYC).", "BLYP single point with band energies, 2 runs (6 atoms, 36 k-points): 4 s (bands at 13 k-points) and 7 s (bands at 43 k-points) on 4 vCPUs (AMD EPYC).", "Together these used 4.3 vCPU-minutes."]}}